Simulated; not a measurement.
{"material": "amorphous Al₂Hf₂O₇ on 4H-SiC", "family": "amorphous insulators on GaN and silicon carbide", "design": {"channel": "4H-SiC", "host": "Hf", "guest": "Al", "share": 0.5, "nitrogen": 0}, "what": "one periodic stack of amorphous Al₂Hf₂O₇ and 4H-SiC(0001), with two interfaces", "formula": "Al18Hf18C120H24O75Si120", "method": "Quenched from the melt with the learned potential PET-MAD, and partly relaxed in r²SCAN with the channel's inner planes held. The barriers use this stack's line-up, HSE06 edges for the channel, and dielectric-dependent PBE0 edges for the vibrating glass. The channel is two mirrored halves, whose backs are capped with hydrogen and face each other across a gap.", "check_against_measurements": {"summary": "Barriers for holes were compared with 18 photoemission values from three groups, mostly of simple oxides on GaN. A change of insulator within one group's values was 0.63 eV off, against 1.03 eV for predicting no change, but among the metal oxides alone it was hardly better than predicting no change. Barriers for electrons failed the same check (1.6 eV off, no better than no change), and oxynitrides, the interface's own dipole and the other properties are unchecked.", "properties": {"barrier for holes": {"bar": "missed, with an error in a change of 0.63 eV, where 0.5 was allowed and predicting no change gives 1.03", "least_change_taken_as_resolved": "0.65 eV"}}, "failed": {"barrier for electrons": "an error in a change of 1.63 eV, against a bar of 0.50 and 1.60 for predicting no change"}}, "known_limit": "Against 12 measured cases on GaN and SiC, ten of this method's conduction edges were within about 0.8 eV, as often high as low. MgO's was about 3 eV too low, and that of an oxide of Al and Ti 1.5 eV too high. So a change in the barrier for electrons between insulators was no better than predicting none.", "caveats": ["By our own rule, a cell is partly crystallised if its cations' strongest Bragg peak is over half a perfect crystal's. Glassy ones have 0.15 to 0.4 of it, and some lie between.", "The hybrid's gaps of these glasses can miss those of real films by about 2 eV either way. Silica's is 9.9 eV against a measured 8.9 (Afanas'ev and Stesmans, 2000), and MgO's barriers on GaN are 2.3 eV for holes and 0.1 for electrons, against a measured 1.2 and 2.8 (Supardan and colleagues, 2019)."], "against_photoemission": "In this design's mean, the insulator's conduction edge over the channel's valence edge is within 0.1 eV of one group's measured value, and the barrier for holes is 0.73 eV above one group's measured value.", "quench_ps": 14.1, "partly_crystallised": false, "strongest_bragg_peak_of_the_cations": 0.295, "barriers_ev": {"electrons": 1.205, "holes": 2.301}, "r2scan_gap_at_one_k_point_ev": 2.951, "largest_force_left_ev_angstrom": 0.093, "structure_from_learned_potential": {"lattice_angstrom": [[9.228, 5.328, 0.0], [-9.228, 5.328, 0.0], [0.0, 0.0, 42.7]], "sites_fractional": [["Si", 0.0015, 0.5031, 0.642], ["Si", 0.1685, 0.8363, 0.6429], ["Si", 0.9981, 0.0012, 0.6409], ["Si", 0.1673, 0.335, 0.6408], ["Si", 0.3338, 0.6692, 0.6432], ["Si", 0.3351, 0.1741, 0.6408], ["Si", 0.4993, 0.5048, 0.6426], ["Si", 0.6638, 0.835, 0.6422], ["Si", 0.4976, 0.9994, 0.6438], ["Si", 0.6721, 0.3397, 0.644], ["Si", 0.8352, 0.6703, 0.6416], ["Si", 0.8267, 0.1646, 0.6407], ["C", 0.1687, 0.6696, 0.6278], ["C", 0.3343, 0.0033, 0.6283], ["C", 0.1647, 0.1674, 0.6263], ["C", 0.333, 0.5029, 0.6273], ["C", 0.4988, 0.8349, 0.6275], ["C", 0.5055, 0.3407, 0.6279], ["C", 0.6664, 0.6698, 0.6278], ["C", 0.8305, 0.9994, 0.6267], ["C", 0.6623, 0.1682, 0.6281], ["C", 0.8352, 0.5035, 0.6273], ["C", 0.0025, 0.8364, 0.6275], ["C", 0.9978, 0.3328, 0.6276], ["Si", 0.1672, 0.6673, 0.5833], ["Si", 0.3337, 0.0002, 0.5834], ["Si", 0.1661, 0.1666, 0.5825], ["Si", 0.3334, 0.5008, 0.5829], ["Si", 0.4996, 0.8337, 0.5831], ["Si", 0.5017, 0.3352, 0.5833], ["Si", 0.6663, 0.667, 0.5831], ["Si", 0.8325, 0.9995, 0.5826], ["Si", 0.6653, 0.1668, 0.5833], ["Si", 0.8333, 0.5003, 0.5831], ["Si", 0.0008, 0.8339, 0.583], ["Si", 0.9994, 0.3331, 0.583], ["C", 0.1667, 0.5, 0.5682], ["C", 0.3333, 0.8333, 0.5682], ["C", 0.1667, 1.0, 0.5682], ["C", 0.3333, 0.3333, 0.5682], ["C", 0.5, 0.6667, 0.5682], ["C", 0.5, 0.1667, 0.5682], ["C", 0.6667, 0.5, 0.5682], ["C", 0.8333, 0.8333, 0.5682], ["C", 0.6667, 1.0, 0.5682], ["C", 0.8333, 0.3333, 0.5682], ["C", 0.0, 0.6667, 0.5682], ["C", 0.0, 0.1667, 0.5682], ["Si", 0.1667, 0.5, 0.5239], ["Si", 0.3333, 0.8333, 0.5239], ["Si", 0.1667, 1.0, 0.5239], ["Si", 0.3333, 0.3333, 0.5239], ["Si", 0.5, 0.6667, 0.5239], ["Si", 0.5, 0.1667, 0.5239], ["Si", 0.6667, 0.5, 0.5239], ["Si", 0.8333, 0.8333, 0.5239], ["Si", 0.6667, 1.0, 0.5239], ["Si", 0.8333, 0.3333, 0.5239], ["Si", 0.0, 0.6667, 0.5239], ["Si", 0.0, 0.1667, 0.5239], ["C", 0.1667, 0.6667, 0.5091], ["C", 0.3333, 0.0, 0.5091], ["C", 0.1667, 0.1667, 0.5091], ["C", 0.3333, 0.5, 0.5091], ["C", 0.5, 0.8333, 0.5091], ["C", 0.5, 0.3333, 0.5091], ["C", 0.6667, 0.6667, 0.5091], ["C", 0.8333, 0.0, 0.5091], ["C", 0.6667, 0.1667, 0.5091], ["C", 0.8333, 0.5, 0.5091], ["C", 0.0, 0.8333, 0.5091], ["C", 0.0, 0.3333, 0.5091], ["Si", 0.1667, 0.6667, 0.4649], ["Si", 0.3333, 0.0, 0.4649], ["Si", 0.1667, 0.1667, 0.4649], ["Si", 0.3333, 0.5, 0.4649], ["Si", 0.5, 0.8333, 0.4649], ["Si", 0.5, 0.3333, 0.4649], ["Si", 0.6667, 0.6667, 0.4649], ["Si", 0.8333, 0.0, 0.4649], ["Si", 0.6667, 0.1667, 0.4649], ["Si", 0.8333, 0.5, 0.4649], ["Si", 0.0, 0.8333, 0.4649], ["Si", 0.0, 0.3333, 0.4649], ["C", 1.0, 0.5, 0.4503], ["C", 0.1667, 0.8333, 0.4503], ["C", 0.0, 0.0, 0.4503], ["C", 0.1667, 0.3333, 0.4503], ["C", 0.3333, 0.6667, 0.4503], ["C", 0.3333, 0.1667, 0.4503], ["C", 0.5, 0.5, 0.4503], ["C", 0.6667, 0.8333, 0.4503], ["C", 0.5, 1.0, 0.4503], ["C", 0.6667, 0.3333, 0.4503], ["C", 0.8333, 0.6667, 0.4503], ["C", 0.8333, 0.1667, 0.4503], ["Si", 1.0, 0.5, 0.4059], ["Si", 0.1667, 0.8333, 0.4059], ["Si", 0.0, 0.0, 0.4059], ["Si", 0.1667, 0.3333, 0.4059], ["Si", 0.3333, 0.6667, 0.4059], ["Si", 0.3333, 0.1667, 0.4059], ["Si", 0.5, 0.5, 0.4059], ["Si", 0.6667, 0.8333, 0.4059], ["Si", 0.5, 1.0, 0.4059], ["Si", 0.6667, 0.3333, 0.4059], ["Si", 0.8333, 0.6667, 0.4059], ["Si", 0.8333, 0.1667, 0.4059], ["C", 0.1667, 0.6667, 0.3911], ["C", 0.3333, 0.0, 0.3911], ["C", 0.1667, 0.1667, 0.3911], ["C", 0.3333, 0.5, 0.3911], ["C", 0.5, 0.8333, 0.3911], ["C", 0.5, 0.3333, 0.3911], ["C", 0.6667, 0.6667, 0.3911], ["C", 0.8333, 0.0, 0.3911], ["C", 0.6667, 0.1667, 0.3911], ["C", 0.8333, 0.5, 0.3911], ["C", 0.0, 0.8333, 0.3911], ["C", 0.0, 0.3333, 0.3911], ["H", 0.1667, 0.6667, 0.3661], ["H", 0.3333, 0.0, 0.3661], ["H", 0.1667, 0.1667, 0.3661], ["H", 0.3333, 0.5, 0.3661], ["H", 0.5, 0.8333, 0.3661], ["H", 0.5, 0.3333, 0.3661], ["H", 0.6667, 0.6667, 0.3661], ["H", 0.8333, 0.0, 0.3661], ["H", 0.6667, 0.1667, 0.3661], ["H", 0.8333, 0.5, 0.3661], ["H", 0.0, 0.8333, 0.3661], ["H", 0.0, 0.3333, 0.3661], ["Si", 0.9963, 0.4968, 0.0004], ["Si", 0.1655, 0.8414, 0.9996], ["Si", 0.9974, 0.9992, 0.9989], ["Si", 0.1639, 0.3332, 0.0007], ["Si", 0.3315, 0.6637, 0.9989], ["Si", 0.3379, 0.1729, 0.9998], ["Si", 0.5038, 0.5044, 0.0007], ["Si", 0.668, 0.8311, 0.9998], ["Si", 0.4964, 0.9979, 0.9986], ["Si", 0.6677, 0.3409, 0.9997], ["Si", 0.8367, 0.6688, 0.0017], ["Si", 0.8319, 0.1674, 0.0003], ["C", 0.1663, 0.6694, 0.0127], ["C", 0.335, 0.004, 0.0146], ["C", 0.1662, 0.1662, 0.0134], ["C", 0.3329, 0.4998, 0.0143], ["C", 0.499, 0.8323, 0.0134], ["C", 0.5013, 0.3374, 0.015], ["C", 0.6688, 0.6676, 0.0156], ["C", 0.8323, 0.0001, 0.0144], ["C", 0.6635, 0.1683, 0.0127], ["C", 0.8333, 0.501, 0.0159], ["C", 0.9996, 0.8369, 0.0153], ["C", 0.999, 0.3328, 0.0156], ["Si", 0.1669, 0.6675, 0.0582], ["Si", 0.3339, 0.0008, 0.0588], ["Si", 0.1662, 0.166, 0.0585], ["Si", 0.3332, 0.5001, 0.0589], ["Si", 0.4996, 0.8332, 0.0584], ["Si", 0.5003, 0.334, 0.0591], ["Si", 0.6671, 0.6668, 0.0594], ["Si", 0.8334, 0.9998, 0.0587], ["Si", 0.6656, 0.1669, 0.0583], ["Si", 0.8332, 0.4999, 0.0594], ["Si", 1.0, 0.8343, 0.0592], ["Si", 0.9997, 0.3332, 0.0593], ["C", 0.1667, 0.5, 0.0736], ["C", 0.3333, 0.8333, 0.0736], ["C", 0.1667, 1.0, 0.0736], ["C", 0.3333, 0.3333, 0.0736], ["C", 0.5, 0.6667, 0.0736], ["C", 0.5, 0.1667, 0.0736], ["C", 0.6667, 0.5, 0.0736], ["C", 0.8333, 0.8333, 0.0736], ["C", 0.6667, 1.0, 0.0736], ["C", 0.8333, 0.3333, 0.0736], ["C", 0.0, 0.6667, 0.0736], ["C", 0.0, 0.1667, 0.0736], ["Si", 0.1667, 0.5, 0.1179], ["Si", 0.3333, 0.8333, 0.1179], ["Si", 0.1667, 1.0, 0.1179], ["Si", 0.3333, 0.3333, 0.1179], ["Si", 0.5, 0.6667, 0.1179], ["Si", 0.5, 0.1667, 0.1179], ["Si", 0.6667, 0.5, 0.1179], ["Si", 0.8333, 0.8333, 0.1179], ["Si", 0.6667, 1.0, 0.1179], ["Si", 0.8333, 0.3333, 0.1179], ["Si", 0.0, 0.6667, 0.1179], ["Si", 0.0, 0.1667, 0.1179], ["C", 0.1667, 0.6667, 0.1327], ["C", 0.3333, 0.0, 0.1327], ["C", 0.1667, 0.1667, 0.1327], ["C", 0.3333, 0.5, 0.1327], ["C", 0.5, 0.8333, 0.1327], ["C", 0.5, 0.3333, 0.1327], ["C", 0.6667, 0.6667, 0.1327], ["C", 0.8333, 0.0, 0.1327], ["C", 0.6667, 0.1667, 0.1327], ["C", 0.8333, 0.5, 0.1327], ["C", 0.0, 0.8333, 0.1327], ["C", 0.0, 0.3333, 0.1327], ["Si", 0.1667, 0.6667, 0.1769], ["Si", 0.3333, 0.0, 0.1769], ["Si", 0.1667, 0.1667, 0.1769], ["Si", 0.3333, 0.5, 0.1769], ["Si", 0.5, 0.8333, 0.1769], ["Si", 0.5, 0.3333, 0.1769], ["Si", 0.6667, 0.6667, 0.1769], ["Si", 0.8333, 0.0, 0.1769], ["Si", 0.6667, 0.1667, 0.1769], ["Si", 0.8333, 0.5, 0.1769], ["Si", 0.0, 0.8333, 0.1769], ["Si", 0.0, 0.3333, 0.1769], ["C", 1.0, 0.5, 0.1915], ["C", 0.1667, 0.8333, 0.1915], ["C", 0.0, 0.0, 0.1915], ["C", 0.1667, 0.3333, 0.1915], ["C", 0.3333, 0.6667, 0.1915], ["C", 0.3333, 0.1667, 0.1915], ["C", 0.5, 0.5, 0.1915], ["C", 0.6667, 0.8333, 0.1915], ["C", 0.5, 1.0, 0.1915], ["C", 0.6667, 0.3333, 0.1915], ["C", 0.8333, 0.6667, 0.1915], ["C", 0.8333, 0.1667, 0.1915], ["Si", 1.0, 0.5, 0.2359], ["Si", 0.1667, 0.8333, 0.2359], ["Si", 0.0, 0.0, 0.2359], ["Si", 0.1667, 0.3333, 0.2359], ["Si", 0.3333, 0.6667, 0.2359], ["Si", 0.3333, 0.1667, 0.2359], ["Si", 0.5, 0.5, 0.2359], ["Si", 0.6667, 0.8333, 0.2359], ["Si", 0.5, 1.0, 0.2359], ["Si", 0.6667, 0.3333, 0.2359], ["Si", 0.8333, 0.6667, 0.2359], ["Si", 0.8333, 0.1667, 0.2359], ["C", 0.1667, 0.6667, 0.2506], ["C", 0.3333, 0.0, 0.2506], ["C", 0.1667, 0.1667, 0.2506], ["C", 0.3333, 0.5, 0.2506], ["C", 0.5, 0.8333, 0.2506], ["C", 0.5, 0.3333, 0.2506], ["C", 0.6667, 0.6667, 0.2506], ["C", 0.8333, 0.0, 0.2506], ["C", 0.6667, 0.1667, 0.2506], ["C", 0.8333, 0.5, 0.2506], ["C", 0.0, 0.8333, 0.2506], ["C", 0.0, 0.3333, 0.2506], ["H", 0.1667, 0.6667, 0.2757], ["H", 0.3333, 0.0, 0.2757], ["H", 0.1667, 0.1667, 0.2757], ["H", 0.3333, 0.5, 0.2757], ["H", 0.5, 0.8333, 0.2757], ["H", 0.5, 0.3333, 0.2757], ["H", 0.6667, 0.6667, 0.2757], ["H", 0.8333, 0.0, 0.2757], ["H", 0.6667, 0.1667, 0.2757], ["H", 0.8333, 0.5, 0.2757], ["H", 0.0, 0.8333, 0.2757], ["H", 0.0, 0.3333, 0.2757], ["O", 0.9917, 0.6609, 0.9176], ["O", 0.6181, 0.1887, 0.86], ["Al", 0.3832, 0.4607, 0.8682], ["Al", 0.4863, 0.6614, 0.7078], ["O", 0.9912, 0.9871, 0.8371], ["Al", 0.4381, 0.8193, 0.9355], ["O", 0.5147, 0.5142, 0.962], ["Hf", 0.5048, 0.2892, 0.8371], ["O", 0.7674, 0.3544, 0.7566], ["O", 0.2707, 0.5316, 0.8538], ["O", 0.157, 0.1912, 0.7317], ["Hf", 0.5502, 0.2358, 0.7571], ["O", 0.6521, 0.9597, 0.7869], ["O", 0.8095, 0.1447, 0.6792], ["O", 0.3705, 0.1544, 0.7321], ["O", 0.9755, 0.4786, 0.963], ["O", 0.9803, 0.9995, 0.6798], ["O", 0.3389, 0.2019, 0.6775], ["O", 0.3993, 0.4773, 0.9117], ["Hf", 0.8097, 0.8946, 0.8056], ["O", 0.6521, 0.6964, 0.7317], ["O", 0.3291, 0.3244, 0.8385], ["O", 0.5507, 0.4553, 0.8713], ["O", 0.0034, 0.5046, 0.6799], ["O", 0.7471, 0.4186, 0.9052], ["Al", 0.2204, 0.5295, 0.7607], ["O", 0.8357, 0.1649, 0.9624], ["Al", 0.2964, 0.0086, 0.8024], ["Al", 0.905, 0.0689, 0.866], ["Hf", 0.9656, 0.1537, 0.9314], ["O", 0.7435, 0.9673, 0.8443], ["O", 0.5268, 0.7688, 0.9101], ["O", 0.8409, 0.6835, 0.6796], ["Al", 0.5063, 0.7837, 0.7751], ["O", 0.8145, 0.0109, 0.7278], ["O", 0.6287, 0.1033, 0.7372], ["O", 0.4349, 0.1952, 0.9048], ["Hf", 0.6702, 0.5779, 0.7679], ["Hf", 0.6082, 0.039, 0.8289], ["O", 0.3075, 0.0643, 0.8427], ["O", 0.8573, 0.6162, 0.7386], ["O", 0.9887, 0.997, 0.9594], ["Hf", 0.3087, 0.0165, 0.9298], ["O", 0.1472, 0.3766, 0.7847], ["Al", 0.6536, 0.9985, 0.7057], ["Al", 0.581, 0.6722, 0.9331], ["O", 0.6035, 0.7032, 0.792], ["O", 0.4864, 0.5173, 0.6814], ["Al", 0.2395, 0.4623, 0.931], ["Hf", 0.1006, 0.8841, 0.8534], ["Al", 0.1903, 0.048, 0.746], ["Hf", 0.9308, 0.8163, 0.9224], ["Hf", 0.8118, 0.1749, 0.7645], ["O", 0.169, 0.3298, 0.6793], ["Hf", 0.1353, 0.2211, 0.8095], ["Hf", 0.0369, 0.7213, 0.7699], ["Al", 0.8759, 0.4258, 0.8225], ["O", 0.1541, 0.3322, 0.962], ["Hf", 0.9993, 0.1843, 0.7056], ["O", 0.9996, 0.5557, 0.7973], ["Al", 0.7496, 0.5619, 0.8749], ["O", 0.5555, 0.4141, 0.7356], ["O", 0.4971, 0.9809, 0.6828], ["O", 0.3235, 0.673, 0.79], ["O", 0.1818, 0.8368, 0.6815], ["O", 0.9419, 0.4158, 0.861], ["O", 0.1648, 0.8758, 0.9625], ["O", 0.6653, 0.8136, 0.9621], ["O", 0.9073, 0.9818, 0.902], ["O", 0.4736, 0.9758, 0.9595], ["O", 0.1308, 0.2992, 0.9046], ["Al", 0.0928, 0.397, 0.8734], ["O", 0.6552, 0.8347, 0.6819], ["O", 0.6973, 0.3541, 0.6825], ["O", 0.0164, 0.8947, 0.7405], ["O", 0.935, 0.0879, 0.7859], ["O", 0.8529, 0.6689, 0.9634], ["O", 0.8567, 0.737, 0.7911], ["O", 0.2509, 0.9015, 0.754], ["O", 0.743, 0.4595, 0.8401], ["O", 0.1391, 0.8425, 0.8087], ["O", 0.6759, 0.3731, 0.961], ["O", 0.4891, 0.1104, 0.7984], ["O", 0.1535, 0.5313, 0.907], ["O", 0.5561, 0.3815, 0.794], ["Al", 0.8585, 0.5167, 0.9419], ["Hf", 0.5322, 0.3785, 0.9259], ["O", 0.1604, 0.7206, 0.8586], ["O", 0.2249, 0.1132, 0.7859], ["O", 0.4337, 0.8587, 0.8349], ["O", 0.3609, 0.1909, 0.9612], ["O", 0.9526, 0.3149, 0.7308], ["Hf", 0.858, 0.4486, 0.7139], ["Al", 0.281, 0.687, 0.8326], ["Al", 0.7795, 0.2933, 0.8819], ["O", 0.7917, 0.24, 0.8085], ["O", 0.8972, 0.7419, 0.8713], ["O", 0.4822, 0.8091, 0.7334], ["O", 0.144, 0.6294, 0.7393], ["O", 0.312, 0.8397, 0.9131], ["Al", 0.1507, 0.6879, 0.8993], ["O", 0.8434, 0.1782, 0.8955], ["O", 0.3466, 0.6796, 0.6823], ["O", 0.1355, 0.9444, 0.9012], ["Hf", 0.2954, 0.8113, 0.7146], ["Hf", 0.8477, 0.8225, 0.7116], ["Hf", 0.3605, 0.3338, 0.7123], ["O", 0.3471, 0.5161, 0.7341], ["O", 0.7085, 0.6345, 0.9141], ["O", 0.0359, 0.2385, 0.8485], ["O", 0.3355, 0.6509, 0.9594]]}, "structure_after_r2scan": {"lattice_angstrom": [[9.228, 5.328, 0.0], [-9.228, 5.328, 0.0], [0.0, 0.0, 42.7]], "sites_fractional": [["Si", 0.0009, 0.5008, 0.642], ["Si", 0.1687, 0.8338, 0.6429], ["Si", 0.9979, 0.9984, 0.6408], ["Si", 0.1664, 0.3325, 0.6407], ["Si", 0.3337, 0.6663, 0.6429], ["Si", 0.3345, 0.1714, 0.6406], ["Si", 0.4988, 0.5016, 0.6423], ["Si", 0.6638, 0.8321, 0.6418], ["Si", 0.4979, 0.9968, 0.6436], ["Si", 0.6714, 0.3365, 0.6436], ["Si", 0.8345, 0.6677, 0.6413], ["Si", 0.8271, 0.1623, 0.6408], ["C", 0.1683, 0.6672, 0.6278], ["C", 0.3342, 0.0013, 0.6283], ["C", 0.1644, 0.1652, 0.6262], ["C", 0.3325, 0.5003, 0.6272], ["C", 0.4988, 0.8326, 0.6273], ["C", 0.5048, 0.3378, 0.6277], ["C", 0.666, 0.6671, 0.6276], ["C", 0.8306, 0.9975, 0.6266], ["C", 0.6626, 0.1657, 0.628], ["C", 0.8347, 0.5013, 0.6272], ["C", 0.0024, 0.834, 0.6274], ["C", 0.9973, 0.3312, 0.6276], ["Si", 0.1671, 0.6668, 0.5833], ["Si", 0.3337, 1.0, 0.5834], ["Si", 0.1658, 0.166, 0.5825], ["Si", 0.3332, 0.5003, 0.583], ["Si", 0.4997, 0.8332, 0.5831], ["Si", 0.5018, 0.3348, 0.5833], ["Si", 0.6662, 0.6665, 0.5831], ["Si", 0.8325, 0.9992, 0.5826], ["Si", 0.6652, 0.1664, 0.5833], ["Si", 0.8333, 0.5, 0.5831], ["Si", 0.001, 0.8335, 0.583], ["Si", 0.9992, 0.3328, 0.583], ["C", 0.1667, 0.5, 0.5682], ["C", 0.3333, 0.8333, 0.5682], ["C", 0.1667, 1.0, 0.5682], ["C", 0.3333, 0.3333, 0.5682], ["C", 0.5, 0.6667, 0.5682], ["C", 0.5, 0.1667, 0.5682], ["C", 0.6667, 0.5, 0.5682], ["C", 0.8333, 0.8333, 0.5682], ["C", 0.6667, 1.0, 0.5682], ["C", 0.8333, 0.3333, 0.5682], ["C", 0.0, 0.6667, 0.5682], ["C", 0.0, 0.1667, 0.5682], ["Si", 0.1667, 0.5, 0.5239], ["Si", 0.3333, 0.8333, 0.5239], ["Si", 0.1667, 1.0, 0.5239], ["Si", 0.3333, 0.3333, 0.5239], ["Si", 0.5, 0.6667, 0.5239], ["Si", 0.5, 0.1667, 0.5239], ["Si", 0.6667, 0.5, 0.5239], ["Si", 0.8333, 0.8333, 0.5239], ["Si", 0.6667, 1.0, 0.5239], ["Si", 0.8333, 0.3333, 0.5239], ["Si", 0.0, 0.6667, 0.5239], ["Si", 0.0, 0.1667, 0.5239], ["C", 0.1667, 0.6667, 0.5091], ["C", 0.3333, 0.0, 0.5091], ["C", 0.1667, 0.1667, 0.5091], ["C", 0.3333, 0.5, 0.5091], ["C", 0.5, 0.8333, 0.5091], ["C", 0.5, 0.3333, 0.5091], ["C", 0.6667, 0.6667, 0.5091], ["C", 0.8333, 0.0, 0.5091], ["C", 0.6667, 0.1667, 0.5091], ["C", 0.8333, 0.5, 0.5091], ["C", 0.0, 0.8333, 0.5091], ["C", 0.0, 0.3333, 0.5091], ["Si", 0.1667, 0.6667, 0.4649], ["Si", 0.3333, 0.0, 0.4649], ["Si", 0.1667, 0.1667, 0.4649], ["Si", 0.3333, 0.5, 0.4649], ["Si", 0.5, 0.8333, 0.4649], ["Si", 0.5, 0.3333, 0.4649], ["Si", 0.6667, 0.6667, 0.4649], ["Si", 0.8333, 0.0, 0.4649], ["Si", 0.6667, 0.1667, 0.4649], ["Si", 0.8333, 0.5, 0.4649], ["Si", 0.0, 0.8333, 0.4649], ["Si", 0.0, 0.3333, 0.4649], ["C", 1.0, 0.5, 0.4503], ["C", 0.1667, 0.8333, 0.4503], ["C", 0.0, 0.0, 0.4503], ["C", 0.1667, 0.3333, 0.4503], ["C", 0.3333, 0.6667, 0.4503], ["C", 0.3333, 0.1667, 0.4503], ["C", 0.5, 0.5, 0.4503], ["C", 0.6667, 0.8333, 0.4503], ["C", 0.5, 1.0, 0.4503], ["C", 0.6667, 0.3333, 0.4503], ["C", 0.8333, 0.6667, 0.4503], ["C", 0.8333, 0.1667, 0.4503], ["Si", 1.0, 0.5, 0.4059], ["Si", 0.1667, 0.8333, 0.4059], ["Si", 0.0, 0.0, 0.4059], ["Si", 0.1667, 0.3333, 0.4059], ["Si", 0.3333, 0.6667, 0.4059], ["Si", 0.3333, 0.1667, 0.4059], ["Si", 0.5, 0.5, 0.4059], ["Si", 0.6667, 0.8333, 0.4059], ["Si", 0.5, 1.0, 0.4059], ["Si", 0.6667, 0.3333, 0.4059], ["Si", 0.8333, 0.6667, 0.4059], ["Si", 0.8333, 0.1667, 0.4059], ["C", 0.1667, 0.6667, 0.3911], ["C", 0.3333, 0.0, 0.3911], ["C", 0.1667, 0.1667, 0.3911], ["C", 0.3333, 0.5, 0.3911], ["C", 0.5, 0.8333, 0.3911], ["C", 0.5, 0.3333, 0.3911], ["C", 0.6667, 0.6667, 0.3911], ["C", 0.8333, 0.0, 0.3911], ["C", 0.6667, 0.1667, 0.3911], ["C", 0.8333, 0.5, 0.3911], ["C", 0.0, 0.8333, 0.3911], ["C", 0.0, 0.3333, 0.3911], ["H", 0.1667, 0.6667, 0.3661], ["H", 0.3333, 0.0, 0.3661], ["H", 0.1667, 0.1667, 0.3661], ["H", 0.3333, 0.5, 0.3661], ["H", 0.5, 0.8333, 0.3661], ["H", 0.5, 0.3333, 0.3661], ["H", 0.6667, 0.6667, 0.3661], ["H", 0.8333, 0.0, 0.3661], ["H", 0.6667, 0.1667, 0.3661], ["H", 0.8333, 0.5, 0.3661], ["H", 0.0, 0.8333, 0.3661], ["H", 0.0, 0.3333, 0.3661], ["Si", 0.9965, 0.4947, 0.0002], ["Si", 0.1645, 0.8385, 0.9992], ["Si", 0.9974, 0.997, 0.9991], ["Si", 0.1638, 0.3307, 0.0006], ["Si", 0.3308, 0.6609, 0.9991], ["Si", 0.3384, 0.1707, 0.9994], ["Si", 0.5036, 0.5026, 0.0005], ["Si", 0.6684, 0.8305, 0.0], ["Si", 0.4968, 0.9946, 0.9986], ["Si", 0.668, 0.3387, 0.9998], ["Si", 0.8373, 0.6666, 0.0016], ["Si", 0.8322, 0.1656, 0.0], ["C", 0.1659, 0.6675, 0.0126], ["C", 0.3349, 0.0015, 0.014], ["C", 0.1669, 0.1644, 0.0133], ["C", 0.3328, 0.4975, 0.0143], ["C", 0.4991, 0.8302, 0.0137], ["C", 0.5013, 0.3356, 0.0148], ["C", 0.6693, 0.6663, 0.0153], ["C", 0.8328, 0.999, 0.0145], ["C", 0.6635, 0.1662, 0.0126], ["C", 0.8336, 0.4992, 0.0159], ["C", 0.9997, 0.8348, 0.0153], ["C", 0.9992, 0.3311, 0.0155], ["Si", 0.1666, 0.6671, 0.0581], ["Si", 0.3337, 0.0003, 0.0585], ["Si", 0.1664, 0.1657, 0.0584], ["Si", 0.3331, 0.4995, 0.0588], ["Si", 0.4996, 0.8328, 0.0584], ["Si", 0.5003, 0.3338, 0.059], ["Si", 0.6672, 0.6665, 0.0592], ["Si", 0.8334, 0.9996, 0.0587], ["Si", 0.6657, 0.1665, 0.0582], ["Si", 0.8331, 0.4996, 0.0594], ["Si", 0.9999, 0.8339, 0.0591], ["Si", 0.9997, 0.3328, 0.0591], ["C", 0.1667, 0.5, 0.0736], ["C", 0.3333, 0.8333, 0.0736], ["C", 0.1667, 1.0, 0.0736], ["C", 0.3333, 0.3333, 0.0736], ["C", 0.5, 0.6667, 0.0736], ["C", 0.5, 0.1667, 0.0736], ["C", 0.6667, 0.5, 0.0736], ["C", 0.8333, 0.8333, 0.0736], ["C", 0.6667, 1.0, 0.0736], ["C", 0.8333, 0.3333, 0.0736], ["C", 0.0, 0.6667, 0.0736], ["C", 0.0, 0.1667, 0.0736], ["Si", 0.1667, 0.5, 0.1179], ["Si", 0.3333, 0.8333, 0.1179], ["Si", 0.1667, 1.0, 0.1179], ["Si", 0.3333, 0.3333, 0.1179], ["Si", 0.5, 0.6667, 0.1179], ["Si", 0.5, 0.1667, 0.1179], ["Si", 0.6667, 0.5, 0.1179], ["Si", 0.8333, 0.8333, 0.1179], ["Si", 0.6667, 1.0, 0.1179], ["Si", 0.8333, 0.3333, 0.1179], ["Si", 0.0, 0.6667, 0.1179], ["Si", 0.0, 0.1667, 0.1179], ["C", 0.1667, 0.6667, 0.1327], ["C", 0.3333, 0.0, 0.1327], ["C", 0.1667, 0.1667, 0.1327], ["C", 0.3333, 0.5, 0.1327], ["C", 0.5, 0.8333, 0.1327], ["C", 0.5, 0.3333, 0.1327], ["C", 0.6667, 0.6667, 0.1327], ["C", 0.8333, 0.0, 0.1327], ["C", 0.6667, 0.1667, 0.1327], ["C", 0.8333, 0.5, 0.1327], ["C", 0.0, 0.8333, 0.1327], ["C", 0.0, 0.3333, 0.1327], ["Si", 0.1667, 0.6667, 0.1769], ["Si", 0.3333, 0.0, 0.1769], ["Si", 0.1667, 0.1667, 0.1769], ["Si", 0.3333, 0.5, 0.1769], ["Si", 0.5, 0.8333, 0.1769], ["Si", 0.5, 0.3333, 0.1769], ["Si", 0.6667, 0.6667, 0.1769], ["Si", 0.8333, 0.0, 0.1769], ["Si", 0.6667, 0.1667, 0.1769], ["Si", 0.8333, 0.5, 0.1769], ["Si", 0.0, 0.8333, 0.1769], ["Si", 0.0, 0.3333, 0.1769], ["C", 1.0, 0.5, 0.1915], ["C", 0.1667, 0.8333, 0.1915], ["C", 0.0, 0.0, 0.1915], ["C", 0.1667, 0.3333, 0.1915], ["C", 0.3333, 0.6667, 0.1915], ["C", 0.3333, 0.1667, 0.1915], ["C", 0.5, 0.5, 0.1915], ["C", 0.6667, 0.8333, 0.1915], ["C", 0.5, 1.0, 0.1915], ["C", 0.6667, 0.3333, 0.1915], ["C", 0.8333, 0.6667, 0.1915], ["C", 0.8333, 0.1667, 0.1915], ["Si", 1.0, 0.5, 0.2359], ["Si", 0.1667, 0.8333, 0.2359], ["Si", 0.0, 0.0, 0.2359], ["Si", 0.1667, 0.3333, 0.2359], ["Si", 0.3333, 0.6667, 0.2359], ["Si", 0.3333, 0.1667, 0.2359], ["Si", 0.5, 0.5, 0.2359], ["Si", 0.6667, 0.8333, 0.2359], ["Si", 0.5, 1.0, 0.2359], ["Si", 0.6667, 0.3333, 0.2359], ["Si", 0.8333, 0.6667, 0.2359], ["Si", 0.8333, 0.1667, 0.2359], ["C", 0.1667, 0.6667, 0.2506], ["C", 0.3333, 0.0, 0.2506], ["C", 0.1667, 0.1667, 0.2506], ["C", 0.3333, 0.5, 0.2506], ["C", 0.5, 0.8333, 0.2506], ["C", 0.5, 0.3333, 0.2506], ["C", 0.6667, 0.6667, 0.2506], ["C", 0.8333, 0.0, 0.2506], ["C", 0.6667, 0.1667, 0.2506], ["C", 0.8333, 0.5, 0.2506], ["C", 0.0, 0.8333, 0.2506], ["C", 0.0, 0.3333, 0.2506], ["H", 0.1667, 0.6667, 0.2757], ["H", 0.3333, 0.0, 0.2757], ["H", 0.1667, 0.1667, 0.2757], ["H", 0.3333, 0.5, 0.2757], ["H", 0.5, 0.8333, 0.2757], ["H", 0.5, 0.3333, 0.2757], ["H", 0.6667, 0.6667, 0.2757], ["H", 0.8333, 0.0, 0.2757], ["H", 0.6667, 0.1667, 0.2757], ["H", 0.8333, 0.5, 0.2757], ["H", 0.0, 0.8333, 0.2757], ["H", 0.0, 0.3333, 0.2757], ["O", 0.9957, 0.6521, 0.9172], ["O", 0.6213, 0.1783, 0.8595], ["Al", 0.3862, 0.4494, 0.8679], ["Al", 0.4892, 0.6561, 0.7075], ["O", 0.996, 0.9772, 0.8364], ["Al", 0.4402, 0.8071, 0.9359], ["O", 0.5163, 0.5124, 0.9617], ["Hf", 0.5088, 0.2797, 0.8371], ["O", 0.7667, 0.3456, 0.7568], ["O", 0.2737, 0.5193, 0.8533], ["O", 0.1599, 0.1845, 0.7316], ["Hf", 0.5501, 0.2258, 0.757], ["O", 0.656, 0.9515, 0.7864], ["O", 0.8109, 0.1411, 0.6793], ["O", 0.3721, 0.1463, 0.7314], ["O", 0.9748, 0.4739, 0.9629], ["O", 0.9811, 0.9946, 0.6797], ["O", 0.338, 0.198, 0.6774], ["O", 0.3909, 0.4488, 0.9108], ["Hf", 0.8153, 0.8867, 0.8048], ["O", 0.6541, 0.6881, 0.7314], ["O", 0.3318, 0.3123, 0.8386], ["O", 0.556, 0.4512, 0.8705], ["O", 0.0019, 0.5015, 0.68], ["O", 0.7501, 0.41, 0.9049], ["Al", 0.2243, 0.5224, 0.7606], ["O", 0.8335, 0.1603, 0.9622], ["Al", 0.2998, 0.9985, 0.8018], ["Al", 0.9086, 0.0573, 0.8658], ["Hf", 0.9598, 0.1416, 0.9315], ["O", 0.7488, 0.9575, 0.8436], ["O", 0.5203, 0.7453, 0.9105], ["O", 0.8394, 0.6794, 0.6793], ["Al", 0.5102, 0.7754, 0.7748], ["O", 0.8156, 0.0032, 0.7274], ["O", 0.6311, 0.0963, 0.7366], ["O", 0.4446, 0.1848, 0.9046], ["Hf", 0.6732, 0.5685, 0.7678], ["Hf", 0.6117, 0.0281, 0.829], ["O", 0.3127, 0.055, 0.8421], ["O", 0.8608, 0.6077, 0.7381], ["O", 0.9875, 0.9907, 0.9597], ["Hf", 0.3165, 0.0083, 0.9299], ["O", 0.1542, 0.3691, 0.7845], ["Al", 0.6553, 0.9924, 0.7053], ["Al", 0.5952, 0.6716, 0.9345], ["O", 0.6072, 0.6947, 0.7916], ["O", 0.4873, 0.512, 0.6812], ["Al", 0.2383, 0.446, 0.9302], ["Hf", 0.1062, 0.875, 0.8531], ["Al", 0.1927, 0.0408, 0.7457], ["Hf", 0.9437, 0.8127, 0.9229], ["Hf", 0.8133, 0.1666, 0.7645], ["O", 0.165, 0.3249, 0.6791], ["Hf", 0.1391, 0.2118, 0.8093], ["Hf", 0.0407, 0.712, 0.7697], ["Al", 0.8785, 0.416, 0.8225], ["O", 0.1534, 0.3249, 0.962], ["Hf", 0.0021, 0.1783, 0.7058], ["O", 0.0015, 0.5452, 0.797], ["Al", 0.7544, 0.554, 0.8749], ["O", 0.5593, 0.4058, 0.7352], ["O", 0.4982, 0.9762, 0.6825], ["O", 0.3281, 0.6649, 0.7898], ["O", 0.1833, 0.8323, 0.6814], ["O", 0.9437, 0.4037, 0.861], ["O", 0.1609, 0.8703, 0.9617], ["O", 0.6661, 0.8159, 0.9621], ["O", 0.9103, 0.9702, 0.9018], ["O", 0.474, 0.9678, 0.9594], ["O", 0.1234, 0.2835, 0.9044], ["Al", 0.0948, 0.3858, 0.873], ["O", 0.6551, 0.8296, 0.6817], ["O", 0.6959, 0.3478, 0.682], ["O", 0.0182, 0.8886, 0.7403], ["O", 0.939, 0.0804, 0.7853], ["O", 0.8559, 0.6651, 0.9633], ["O", 0.8603, 0.7273, 0.7905], ["O", 0.2529, 0.8948, 0.7538], ["O", 0.7465, 0.4499, 0.8402], ["O", 0.143, 0.8325, 0.8085], ["O", 0.6768, 0.3702, 0.961], ["O", 0.4926, 0.0985, 0.7978], ["O", 0.1576, 0.5207, 0.9065], ["O", 0.557, 0.3714, 0.7939], ["Al", 0.8579, 0.5106, 0.9416], ["Hf", 0.531, 0.3685, 0.9259], ["O", 0.1656, 0.7102, 0.8585], ["O", 0.2286, 0.104, 0.7856], ["O", 0.4397, 0.8462, 0.8351], ["O", 0.3635, 0.186, 0.9607], ["O", 0.9535, 0.3075, 0.7309], ["Hf", 0.8553, 0.4379, 0.7136], ["Al", 0.2862, 0.6765, 0.8327], ["Al", 0.7805, 0.2826, 0.882], ["O", 0.7954, 0.2309, 0.8084], ["O", 0.9024, 0.7329, 0.8709], ["O", 0.4858, 0.803, 0.733], ["O", 0.1508, 0.6234, 0.7392], ["O", 0.316, 0.8294, 0.9132], ["Al", 0.155, 0.6774, 0.8992], ["O", 0.8389, 0.1622, 0.8951], ["O", 0.3475, 0.6744, 0.682], ["O", 0.144, 0.9376, 0.9009], ["Hf", 0.2993, 0.8068, 0.7141], ["Hf", 0.8495, 0.8172, 0.7116], ["Hf", 0.3642, 0.328, 0.7124], ["O", 0.3511, 0.5103, 0.7337], ["O", 0.7137, 0.6259, 0.9144], ["O", 0.0375, 0.227, 0.8481], ["O", 0.3343, 0.6459, 0.96]]}, "definitions": "The barrier for holes is the channel's valence edge less the insulator's, and that for electrons is the insulator's conduction edge less the channel's. By our own rule, the glass's valence edge passes over one filled level for every 20 anions, which in oxides usually puts it 0.2 to 0.7 eV under the highest, and with nitrogen can put it further. Its conduction edge passes over up to as many empty levels that are spread over fewer than ten atoms.", "run_times": ["r²SCAN and HSE06 on the channel's crystal (8 atoms): 8 s on 16 vCPUs (Intel Xeon).", "melt, quench and vibrations of the glass with PET-MAD, 6 runs (110 atoms): 1,183 to 3,055 s each on 4 vCPUs (AMD EPYC, Intel Xeon).", "r²SCAN relaxation of the glass in the DFT code, 6 runs (110 atoms): 103 to 421 s each on 16 vCPUs (AMD EPYC, Intel Xeon).", "levels of the glass in the DFT code, once with HSE06 and twice with dielectric-dependent PBE0, 6 runs (110 atoms): 289 to 497 s each on 16 vCPUs (AMD EPYC).", "melt and quench of the insulator on the channel with PET-MAD, 10 runs (279 atoms): 923 to 3,108 s each on 16 vCPUs (AMD EPYC, Intel Xeon).", "r²SCAN relaxation of the stack in the DFT code, 10 runs (375 atoms): 205 to 587 s each on 16 vCPUs (AMD EPYC, Intel Xeon)."]}